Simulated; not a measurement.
{"material": "amorphous C₆₅H₃₅ at 1.858 g/cm³", "family": "covalent amorphous films", "design": {"base": "C", "second": "H", "second_percent": 35, "third": null, "third_percent": 0, "fourth": null, "fourth_percent": 0, "packing": 70}, "nominal_atomic_percent": {"C": 65.0, "H": 35.0}, "method": "Learned potentials (NEPs) cooled 6 melts of about 132 atoms (starting temperature 4000 K) at 35 to 140 K/ps, at the design's density. Of several coolings of each, the amorphous one of lowest energy was annealed by the learned potential PET-MAD. The amorphous ones were 6 from NEP89. r²SCAN+rVV10 then relaxed each glass's atoms at 0 K. Springs hindered gas molecules from forming while it was hot, and where there is Si they also hinder any O from bonding to C or H. The density is an input. So fast a quench leaves far more dangling bonds than a real film has, and the composition may really crystallise or unmix. VASP then calculated the cells in r²SCAN+rVV10 at one k-point, without spin. A cell counts as relaxed if no force is over 0.15 eV/Å. A learned potential proposes how the ions follow a strain or a field, and directions in which it slides are pinned. That can leave one cell's modulus a fifth too high. The moduli are Voigt's averages, an upper bound. Neighbours are counted within 0.4 Å of the sum of their covalent radii but not across four-membered rings, and their means are over the atoms other than hydrogen. The mean bond length averages each kind of bond's median, and leaves out bonds to hydrogen. The formation energy is from the elements' crystals and molecules, whose runs had their own cutoff and k-meshes, with no correction. The electrons' responses are plain r²SCAN's. The spectrum is of independent electrons on a finer mesh, with the empty bands raised by HSE06's shift. The index is at 633 nm, from ε∞ in a finite field, with that spectrum's dispersion. A defect's absorption can pull a cell's index below √ε∞.", "check_against_measurements": {"summary": "Against measurements on deposited films, at their measured densities, this method's mean error, and its root-mean-square error in a change, were: Young's modulus 15% high and 31% (9 cases, and 4 with no value); index 31% high and 76% (10 cases, and 7 with no value); dielectric constant κ 4% low and 23% (13 cases, and 1 with no value). Over amorphous materials of all sorts, they were 1% high and 2% for 50 bond lengths, and 1% high and 13% for 53 coordination numbers. The index did no better than predicting no change. No formation energy or thermal conductivity was compared.", "properties": {"Young's modulus": {"bar": "missed, with an error in a change of 31%, against a bar of 22% and 143% for predicting no change", "least_change_taken_as_resolved": "37%"}, "dielectric constant κ": {"bar": "missed, with an error in a change of 23%, against a bar of 15% and 40% for predicting no change", "least_change_taken_as_resolved": "27%"}, "mean bond length": {"bar": "missed, with an error in a change of 2.7% among films, against a bar of 2% and 22% for predicting no change", "least_change_taken_as_resolved": "4%"}, "mean coordination number": {"bar": "missed, with an error in a change of 13% (15% among films), against a bar of 10% and 69% for predicting no change", "least_change_taken_as_resolved": "17%"}}, "failed": {"refractive index": "an error in a change of 76%, against a bar of 3.5% and 18% for predicting no change"}}, "density_g_per_cm3": {"mean": 1.858, "standard_error": 0.0, "cells": 6}, "youngs_modulus_gpa": {"mean": 127.515, "standard_error": 4.758, "cells": 6}, "mean_coordination": {"mean": 3.267, "standard_error": 0.032, "cells": 6}, "mean_bond_length_angstrom": {"mean": 1.447, "standard_error": 0.01, "cells": 6}, "formation_energy_ev_per_atom": {"mean": 0.223, "standard_error": 0.014, "cells": 6}, "pressure_gpa": {"mean": 4.12, "standard_error": 0.429, "cells": 6}, "reuss_lower_bound_on_youngs_modulus_gpa": 99.765, "neighbours": {"C": {"C": {"number": 2.729, "median_distance_angstrom": 1.447}, "H": {"number": 0.538, "median_distance_angstrom": 1.088}}, "H": {"C": {"number": 1.0, "median_distance_angstrom": 1.088}}}, "notes_on_the_results": {"remarks": ["Cell 1 gave no response to a field. Its gap in r²SCAN is under 0.25 eV, which is too narrow for a finite field.", "Cell 2 gave no response to a field. Its gap in r²SCAN is under 0.25 eV, which is too narrow for a finite field.", "Cell 3 gave no response to a field. Its gap in r²SCAN is under 0.25 eV, which is too narrow for a finite field.", "Cell 4 gave no response to a field. Its ε∞ was very uneven or far too large, as a level in the gap can make it, and is left out.", "HSE06's highest filled and lowest empty levels at Γ, which may be a defect's, lie 0.33, 0.30, 0.35, 0.36 eV apart in the cells. It puts the six levels on each side of the gap 0.55 eV further apart, on average, than r²SCAN does."]}, "run_times": ["melt and quenches on learned NEPs in LAMMPS, and an anneal on PET-MAD-S 1.6, 6 runs (131 to 132 atoms): 4,427 to 7,813 s each on 4 vCPUs (AMD EPYC, Intel Xeon).", "r²SCAN+rVV10 relaxation in VASP, 6 runs (131 to 132 atoms): 322 to 588 s each on 16 vCPUs (AMD EPYC, Intel Xeon).", "r²SCAN response to a field in VASP, with no result, 3 runs: 50 to 69 s each on 16 vCPUs (AMD EPYC).", "r²SCAN+rVV10 elastic constants in VASP, 6 runs (131 to 132 atoms): 555 to 1,048 s each on 16 vCPUs (AMD EPYC, Intel Xeon).", "HSE06 levels in VASP, 4 runs (131 to 132 atoms): 89 to 660 s each on 16 vCPUs (AMD EPYC).", "r²SCAN optical spectrum in VASP, 4 runs (131 to 132 atoms): 289 to 397 s each on 16 vCPUs (AMD EPYC, Intel Xeon).", "r²SCAN response to a field in VASP (132 atoms): 1,684 s on 16 vCPUs (AMD EPYC).", "a step, with no result: 7,968 s on 16 vCPUs (AMD EPYC).", "r²SCAN+rVV10 force constants in VASP (132 atoms): 806 s on 16 vCPUs (AMD EPYC)."]}